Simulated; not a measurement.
{"film": "amorphous In–Ga oxide (In:Ga = 1:1)", "defect": "an added water molecule", "series": "Water molecules in amorphous In–Ga oxide (In:Ga = 1:1), from site to site", "method": "Plane-wave PAW DFT in our DFT code, at the one k-point (¼, ¼, ¼) and at the film's own fixed lattice. r²SCAN found the structures, with the middle of a smooth cutoff at 330 eV in the searches and then at 540 eV. HSE06, DD-PBE0 and HISS are single points at those structures, at 510 eV. DD-PBE0 has 1/ε∞ = 0.275 of exact exchange, by the film's calculated ε∞, and HISS is a double range-separated hybrid. An even number of electrons was relaxed without spin, and then tested for a lower magnetic state in r²SCAN, but not in the hybrids. \"HSE06, relaxed\" is no single point, but has each structure converged again in HSE06. At each charge DFT relaxed starting structures about the site. Where a first round of those gave a form of the wanted sort, with an even number of electrons, a learned potential proposed more. The lowest form of that sort was taken, which needn't be the lowest in the cell. Where hops were searched, it then settled, step by step, into any lower minimum that it reaches with its charge kept, either over less than 0.2 eV or, if that minimum is no hop away, by a way no higher than its lowest hop. The film wasn't annealed about it. Only the neutral molecule was searched, whole or split into two hydroxyls. For those, each H in turn was also tried on every O within 6 Å of the chosen one, so they needn't be neighbours. The first starts lay within about 3.5 Å of the chosen O, and were followed wherever they relaxed to. No dispersion correction was added, which would lower a molecule's energy in the film. Its turning and rattling are treated as harmonic vibrations, which is crude in a wide void. A formation energy counts from the free molecule at rest. The edges are from a 2×2×2 mesh through Γ. Electrons that spread over more than a quarter of the atoms are the band's, and give no value. Atoms' charges and spins, lengths and harmonic wavenumbers are r²SCAN's, the last with all but the defect's own atoms held. A free energy adds the ideal gases, those atoms' modes and an O₂'s spin states, less the chosen O's three modes for each O of the film that those atoms include or replace, and no other change in the film's vibrations or edges. To see whether the glass itself had relaxed, each of r²SCAN's forms was undone and relaxed, which can miss a gain. A form one hop away wasn't, and may include one. It's the end of a hop that was recorded, and others may end lower. In, Ga and Zn count as bonded to O, F or N within 2.65, 2.35 and 2.5 Å, and to Cl within 0.35 more. Two anions are bonded within 2.1 Å, or 2.3 with Cl. A metal's count of O leaves out an added O₂. Its bond to O is broken or made if it passes that length by 0.15 Å on both sides. Coordinates are in Å from the middle of the defect's anions, or from the O that has most of a lone hole, as are a form's distances to the chosen site and to other forms. The film's change leaves out any atom that is added or taken out, with its bonds.", "film's_making": "The film is modelled by 8 cubic, periodic and stoichiometric cells of 180 atoms, with no surface and no hydrogen of their own. A learned potential cooled each from a melt, at 10 K/ps from 1,900 to 700 K, at no pressure. r²SCAN relaxed the cells to zero pressure, though a cube keeps a shear stress of about 1 GPa, and aged them: it put a vacancy (neutral, and +2) or a proton at each O, or a hydride beside each metal atom, relaxed, undid that and relaxed again, and kept any form that was over 0.04 eV lower with no O–O or metal–metal bond. A wider search can still find lower ones. A sputtered or ALD film isn't made so, and its structure may differ.", "known_errors": "At 30 sites of ten such defects in three compositions, r²SCAN's search was repeated with up to twice the starts and other random shakes. Of their 55 forms, 51 kept their energy within 0.05 eV. The other four differed by 0.3 to 0.5 eV (20 to 35% of r²SCAN's mean gap), two each way, so a search can miss a lower form. In cells four times as large, relaxed again in r²SCAN at the lower cutoff and with no new search, 55 formation energies moved by 0.13 eV, and 39 levels by 0.12 (root mean squares; both about 9% of that gap). Those of charged added O, of two holes and of two trapped electrons moved by up to 0.5. At the same structures, 16 r²SCAN levels differed in VASP by 0.04 eV, and 47 formation energies by 0.08 (root mean squares; 3 and 6% of that gap).", "lab_check": "No energy or level of this defect in an amorphous film was compared with a measurement, so those and their trends with composition are unchecked. In crystals, the enthalpies of making Zn(OH)₂, GaOOH and In(OH)₃ from their metals' oxides and water vapour were compared with measured ones, at 298 K and with r²SCAN's harmonic modes. HSE06's were 20% off (0.14 eV for each H₂O; a root mean square), within our bar of 0.2 eV, DD-PBE0's 19%, HISS's 18% and r²SCAN's 6%. HSE06's changes between metals were off by 97% of the measured changes (0.2 eV), which misses our bar of 50%, mostly as it binds GaOOH's water too weakly. The other hybrids' were about as far off, and r²SCAN's by 25%.", "cell": {"atoms": "In36 Ga36 O108", "side_Å": 13.21, "film's_density_g/cm³": 6.02}, "site": "cell 2, site 78, an O that was chosen beside its cell's widest void, though its defect then led to a lower form of the cell", "cell's_gap_eV": {"r²SCAN": 1.48, "HSE06": 2.53, "DD-PBE0": 3.47, "HISS": 3.53, "HSE06, relaxed": 2.62}, "charges": [{"charge": "0", "starting_structures": "177", "it_is": "two hydroxyls", "its_anions": [{"atom": "O", "its_metals_(and_how_many_O_each_has)": "In at 2.12 Å (5 O), In at 2.17 Å (6 O)", "Bader_charge_e": -1.24}, {"atom": "O", "its_metals_(and_how_many_O_each_has)": "Ga at 1.99 Å (5 O), Ga at 2.09 Å (5 O), In at 2.27 Å (6 O)", "Bader_charge_e": -1.3}], "hydrogen": [{"nearest_O_Å": 0.976, "next_O_Å": 2.02, "between_those_O_Å": 2.92, "nearest_O's_metals": "In at 2.12 Å (5 O), In at 2.17 Å (6 O)", "other_H_Å": 2.666, "Bader_charge_e": 0.6}, {"nearest_O_Å": 0.985, "next_O_Å": 1.77, "between_those_O_Å": 2.66, "nearest_O's_metals": "Ga at 1.99 Å (5 O), Ga at 2.09 Å (5 O), In at 2.27 Å (6 O)", "other_H_Å": 2.666, "Bader_charge_e": 0.64}], "from_the_chosen_site_Å": 5.12, "film's_change": {"furthest_move": "Ga by 1.55 Å", "move_over_0.5_Å": "2 Ga, 3 O and 1 In", "bonds_broken": "1 In–O and 2 Ga–O", "bonds_made": "5 In–O and 3 Ga–O"}, "atoms_within_3.5_Å_xyz": "H 0.15 0.94 0.57; O 0.40 -0.66 -1.34; O -0.40 0.66 1.34; H 0.78 -1.31 -0.72; Ga -1.57 -1.06 1.51; O 1.43 1.99 -0.08; In 1.71 0.93 -1.81; O -2.68 -0.48 0.10; Ga 0.54 0.41 3.08; O 2.89 -0.66 1.35; O -0.42 -1.20 3.01; O 1.05 -3.19 -0.04; O -1.69 -2.80 0.78; O -2.09 2.64 -0.28; In -1.54 2.59 1.73", "its_own_atoms'_wavenumbers_cm⁻¹": [3538, 3362, 970, 921, 823, 777, 485, 423, 383, 340, 291, 220], "formation_energy_eV": {"r²SCAN": -0.94, "HSE06": -0.52, "DD-PBE0": -0.56, "HISS": -0.55, "HSE06, relaxed": -0.52}, "to_add_for_a_free_energy_eV": {"against": "0.01 bar of H₂O"}}], "notes": ["Adding this defect and undoing it lowered the cell by 0.87 eV in r²SCAN, so the search began again from the lower cell, in which the chosen O may have moved, and all values are counted from that.", "At charge 0, the film doesn't go back once the defect is undone, but in r²SCAN stays 0.93 eV over where it began."], "note_on_the_runs": "A run of rough relaxations has up to four, with the time of all and the steps of the longest.", "run_times": ["rough r²SCAN relaxations of a search, in our DFT code, 98 runs (180 to 183 atoms): 70 to 1,819 s each on 4 vCPUs (AMD EPYC, Intel Xeon).", "relaxations with a learned potential, and not DFT, 2 runs (183 atoms): 8 s each on one shared H100.", "r²SCAN relaxation and single point, in our DFT code, 6 runs (180 to 183 atoms): 185 to 707 s each on 8 vCPUs (AMD EPYC, Intel Xeon).", "single points in HSE06, DD-PBE0, HISS, with the search for lower states, in our DFT code, 3 runs (180 to 183 atoms): 42 to 66 s each on one H100.", "HSE06 relaxation and single point, in our DFT code, 3 runs (180 to 183 atoms): 27 to 33 s each on one H100.", "r²SCAN force constants by finite differences, in our DFT code, 3 runs (180 to 183 atoms): 648 to 1,034 s each on 8 vCPUs (AMD EPYC, Intel Xeon).", "the molecule H₂O in each method, with its modes, in our DFT code (3 atoms): 227 s on 8 vCPUs (AMD EPYC).", "rough r²SCAN relaxations of a search, in our DFT code (180 atoms): 43 s on 8 vCPUs (AMD EPYC).", "single points in r²SCAN, HSE06, DD-PBE0, HISS, with the search for lower states, in our DFT code (180 atoms): 154 s on one H100.", "single points in HSE06, with the search for lower states, in our DFT code (180 atoms): 41 s on one H100."]}